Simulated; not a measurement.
{"formula": "Ir2ZrGa", "space_group": "I4/mmm", "property": "Bader charges", "method": {"name": "r²SCAN, with Bader's analysis of the density", "program": "our DFT code", "known_error": "In our tests on over 100 crystals, our DFT code's and VASP's mean charges of an element differed by 0.01 e in the median, and by about 0.3 e at most, in perchlorates, where our DFT code's match a calculation with all the electrons."}, "notes": ["A Bader charge is not an oxidation state: in a salt it's usually smaller, and in an alloy it also counts how the atoms share the space.", "Our own script averages the atoms' charges, and gives any maximum of the density on a bond between two like atoms of a non-metal or metalloid to those atoms.", "Electrons between the atoms, as in an electride, count as an atom's unless the density has a maximum there.", "The values leave out spin–orbit coupling."], "values": {"mean_charges_e": {"Ir": -1.15, "Zr": 1.79, "Ga": 0.52}, "mean_basin_volumes_Å3": {"Ir": 19.9, "Zr": 11.5, "Ga": 12.0}}, "structure": {"cell": {"a": 4.2, "c": 7.165}, "sites": [["Ir", "4d", 0, 0.5, 0.25], ["Zr", "2a", 0, 0, 0], ["Ga", "2b", 0, 0, 0.5]], "relaxed_in": "r²SCAN", "starting_structure": "a calculated one from the Open Quantum Materials Database"}, "ground_state": {"method": "r²SCAN", "program": "our DFT code", "energy_above_hull_meV_per_atom": 8, "magnetic_order": "none"}, "run_times": {"this_property": ["Our DFT code, r²SCAN single point with Bader charges (4 atoms, 3,456 k-points): 21 s on 4 vCPUs (AMD EPYC)."]}}